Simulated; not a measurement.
{"formula": "AgInTe2", "space_group": "P-4m2", "property": "Seebeck coefficient against doping and temperature", "of": {"carriers": "electrons"}, "method": {"name": "Boltzmann equation at a constant relaxation time, on r²SCAN's bands with spin–orbit coupling and without rVV10", "program": "The DFT code and BoltzTraP2 26.3.1", "known_error": "In our tests on six undoped semimetals at 300 K, it had the wrong sign in four, and missed the measured coefficients by 9 to 177 μV/K. In later tests with the DFT code on ScAs and WSi₂, whose bands overlap by over 1 eV, it had the right signs, and missed their small coefficients by up to 7 μV/K. In our tests on 18 doped crystals with gaps under 1 eV in r²SCAN, it missed 76 measured coefficients by 24 μV/K in the median, and nine in ten by under 100."}, "notes": ["BoltzTraP2 interpolated the bands from 155 k-points that symmetry leaves distinct, and misses further points near the edges by about 1 meV.", "The undoped values hang on the gap, and the coefficient above all on the assumption that electrons and holes have the same relaxation time.", "Each mass is that of one parabolic band with as many electrons and the same conductivity or Seebeck coefficient. Those are of the electrons alone, and count the undoped crystal's own among them.", "The values without an axis are for grains of all orientations side by side.", "While one sign of carrier conducts, the coefficient depends on how the relaxation time changes with energy, and not on its length. The second set of values has scattering in proportion to the density of states, which in doped crystals missed measurements by more, nearly always falling short, and sometimes had the wrong sign.", "Doping only moves the Fermi level in the static crystal's bands, which is crude at 10²¹ per cm³. Phonon drag and polarons are left out, and whether the crystal can be so doped or so heated isn't calculated.", "The remaining notes are on the crystal's structure and ground state.", "The ground state's two gaps alone don't show whether spin–orbit coupling has inverted the bands.", "r²SCAN+rVV10 puts Cu's and Ag's filled d levels too high, so such a compound's gap is typically 0.6 to 1.1 eV too narrow, and can close.", "With spin–orbit coupling a gap in r²SCAN+rVV10 is usually too narrow, unless the bands are inverted, so it needn't be nearer the real one than the gap without."], "caution": "Some of these results are doubtful; see the notes after them.", "values": {"net_doping_per_cm3": [1e+18, 1e+19, 1e+20, 1e+21], "seebeck_coefficient_microvolt_per_K": {"300 K": [-118, -64, -51, null], "600 K": [-142, -143, -96, null], "900 K": [-122, -176, -136, null]}, "seebeck_coefficient_with_scattering_by_density_of_states_microvolt_per_K": {"300 K": [-44, 16, -11, null], "600 K": [-77, -2, 2, null], "900 K": [-66, -33, 10, null]}, "seebeck_coefficient_by_axis_microvolt_per_K": {"a": {"300 K": [-117, -63, -52, null], "600 K": [-140, -142, -98, null], "900 K": [-122, -177, -139, null]}, "c": {"300 K": [-123, -66, -48, null], "600 K": [-145, -144, -91, null], "900 K": [-121, -174, -130, null]}}, "conductivity_over_relaxation_time_1e18_per_ohm_m_s": {"300 K": [0.45, 2.4, 13, null], "600 K": [0.65, 2.2, 13, null], "900 K": [1.5, 2.3, 12, null]}, "conductivity_over_relaxation_time_by_axis_1e18_per_ohm_m_s": {"a": {"300 K": [0.48, 2.5, 14, null], "600 K": [0.68, 2.2, 13, null], "900 K": [1.6, 2.4, 12, null]}, "c": {"300 K": [0.39, 2.3, 12, null], "600 K": [0.58, 2.0, 11, null], "900 K": [1.4, 2.1, 11, null]}}, "undoped_seebeck_coefficient_microvolt_per_K": {"300 K": -164, "600 K": -114, "900 K": -110}, "undoped_seebeck_coefficient_with_scattering_by_density_of_states_microvolt_per_K": {"300 K": -176, "600 K": -95, "900 K": -71}, "undoped_seebeck_coefficient_by_axis_microvolt_per_K": {"a": {"300 K": -162, "600 K": -114, "900 K": -110}, "c": {"300 K": -169, "600 K": -116, "900 K": -109}}, "undoped_conductivity_over_relaxation_time_1e18_per_ohm_m_s": {"300 K": 0.076, "600 K": 0.53, "900 K": 1.4}, "undoped_conductivity_over_relaxation_time_by_axis_1e18_per_ohm_m_s": {"a": {"300 K": 0.082, "600 K": 0.56, "900 K": 1.5}, "c": {"300 K": 0.064, "600 K": 0.48, "900 K": 1.3}}, "undoped_carriers_of_each_sign_per_cm3": {"300 K": 1.2e+17, "600 K": 1.4e+18, "900 K": 6e+18}, "fermi_level_above_the_conduction_band_bottom_eV": {"300 K": [0.07, 0.23, 0.43, null], "600 K": [0.06, 0.19, 0.41, null], "900 K": [0.08, 0.15, 0.38, null]}, "conductivity_mass_in_electron_masses": {"300 K": [0.063, 0.12, 0.22, null], "600 K": [0.092, 0.13, 0.23, null], "900 K": [0.15, 0.16, 0.24, null]}, "seebeck_mass_in_electron_masses": {"300 K": [0.045, 0.1, 0.37, null], "600 K": [0.075, 0.14, 0.37, null], "900 K": [0.16, 0.2, 0.38, null]}, "highest_power_factor_over_relaxation_time_1e10_W_per_m_K2_s": {"300 K": 3.4, "600 K": 12, "900 K": 25}, "doping_at_that_power_factor_per_cm3": {"300 K": 8e+19, "600 K": 2e+20, "900 K": 2e+20}, "seebeck_coefficient_at_that_power_factor_microvolt_per_K": {"300 K": -55, "600 K": -75, "900 K": -105}, "with_a_coefficient_of_at_least_100_microvolt_per_K": {"highest_power_factor_over_relaxation_time_1e10_W_per_m_K2_s": {"300 K": 0.64, "600 K": 11}, "doping_at_that_power_factor_per_cm3": {"300 K": 2e+18, "600 K": 9e+19}, "seebeck_coefficient_at_that_power_factor_microvolt_per_K": {"300 K": -101, "600 K": -101}}, "gap_of_these_bands_eV": 0.1}, "structure": {"cell": {"a": 4.518, "c": 6.544}, "sites": [["Ag", "1a", 0, 0, 0], ["In", "1c", 0.5, 0.5, 0.5], ["Te", "2g", 0, 0.5, 0.2431]], "relaxed_in": "r²SCAN+rVV10", "starting_structure": "a calculated one from the Alexandria database"}, "ground_state": {"method": "r²SCAN+rVV10", "program": "dft", "energy_above_hull_meV_per_atom": 10, "magnetic_order": "none"}, "notes_on_the_results": {"notes": ["The undoped crystal's own electrons and holes change the coefficient by 10 μV/K or more up to 10¹⁸ per cm³ at 600 K and up to 10¹⁹ at 900 K, and the second set's often at heavier doping and lower temperature too. Those values hang on the gap, and on giving electrons and holes the same relaxation time. r²SCAN usually makes a gap too narrow. HSE06 gives these bands a gap of 0.45 eV.", "The bands have a gap of 0.10 eV, against a gap of 0.29 eV without spin–orbit coupling. A narrow gap or an overlap can change much with the method, and these results with it.", "Within 0.3 eV of their bottom, the conduction bands have minima at Γ (one valley) and at R (2 valleys, 0.29 eV higher). Valleys with a barrier of under 15 meV between them count as one.", "A null Seebeck coefficient at one doping is where the Fermi level would lie over 0.5 eV beyond the gap, which wasn't calculated.", "The highest power factor is sought among the dopings of 10¹⁷ to 10²¹ per cm³ that give the coefficient the carriers' own sign, and leave the Fermi level within 0.5 eV of the gap. At 600 and 900 K it is still rising at one of those limits. At 300 and 600 K its coefficient is under 100 μV/K in size, so the carriers' own conduction of heat would leave a poor thermoelectric.", "The remaining notes are on the crystal's structure and ground state.", "The crystal lies 10 meV per atom above another structure of this formula, a measured one (COD 1509412) in space group I-42d."]}, "run_times": {"this_property": ["r²SCAN single point, 2 runs (4 atoms): 6 s (64 k-points) and 8 s (256 k-points) on 4 vCPUs (AMD EPYC).", "r²SCAN single point with band energies, 3 runs (4 atoms, 245 k-points): from 7 s (bands at 13 k-points) to 16 s (bands at 108 k-points) on 4 vCPUs (Intel Xeon), summing to 31 s.", "r²SCAN+SOC single point with band energies, 3 runs (4 atoms, 150 k-points): from 21 s (bands at 12 k-points) to 33 s (bands at 49 k-points) on 4 vCPUs (AMD EPYC), summing to 87 s.", "r²SCAN+SOC single point with band energies (4 atoms, 150 k-points, bands at 87 k-points): 13 s on 16 vCPUs (AMD EPYC).", "BoltzTraP2, band interpolation and Boltzmann transport (4 atoms, 8 bands, 155 irreducible k-points): 10 s on 4 vCPUs (AMD EPYC).", "BoltzTraP2, band interpolation and search for valleys (4 atoms, 8 bands, 155 irreducible k-points): 9 s on 4 vCPUs (AMD EPYC).", "Together these used 14 vCPU-minutes."]}}